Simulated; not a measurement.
{"formula": "Sr2Nb2O7", "space_group": "Cmc2_1", "property": "phonon spectrum", "method": {"name": "harmonic phonons by finite displacements in r²SCAN", "program": "Our DFT code for the forces and phonopy 4.13 for the interpolation, with our own scripts for the force constants and sums", "known_error": "In our tests of r²SCAN, 11 of 136 crystals with a measured structure had an imaginary mode, and in 7 crystals whose lowest mode was at 20i to 73i cm⁻¹, VASP's lay within 9 cm⁻¹ of it."}, "notes": ["The force constants are from frozen waves at 6 distinct wavevectors, on a superlattice that is at least 7 Å across. One 10.5 Å across wasn't run, since it might have passed our limits on one calculation's memory, time or number of runs.", "The LO–TO splitting is from Born charges and ε∞ found by perturbation theory in our DFT code with r²SCAN.", "The optical frequencies at Γ are without the shift of the longitudinal modes.", "The zone's boundary is listed only where a wave doubles the cell.", "The dispersion's lines are in the reciprocal axes of the conventional cell, and run from Γ up to the wave that doubles the primitive cell. A point with * is interpolated, which is least sure for the lowest branches, and can make a real mode imaginary. At ζ = 0 the longitudinal modes have their shift for that direction. On a superlattice under 10 Å across, a low mode with * can be off by half or more, as one was in our test of HfVGe.", "A negative frequency is an imaginary one.", "Wavevectors q are in the reciprocal axes of the conventional cell. After ≡ comes the shortest equivalent one.", "The remaining notes are on the crystal's structure and ground state.", "In a wide-gap oxide of Ti, V, Nb, Ta, Mo or W, the gap in r²SCAN is typically 0 to 15% below the measured edge of absorption, by our tests."], "caution": "Some of these results are doubtful; see the notes after them.", "values": {"has_imaginary_modes": true, "most_imaginary_frequency_cm-1": -53, "most_imaginary_at": "q = (1/2, 1/2, 0)", "highest_frequency_cm-1": 878, "optical_frequencies_at_gamma_cm-1": [49, 56, 57, 66, 81, 84, 91, 95, 101, 106, 115, 129, 130, 132, 136, 138, 149, 157, 166, 169, 170, 186, 191, 215, 230, 239, 244, 247, 259, 276, 289, 293, 293, 304, 308, 318, 318, 328, 334, 362, 363, 368, 368, 376, 396, 414, 427, 446, 463, 499, 503, 529, 549, 555, 583, 611, 673, 677, 714, 801, 845, 856, 859], "highest_longitudinal_frequency_at_gamma_cm-1": 868, "frequencies_at_zone_boundary_cm-1": {"q = (1/2, 1/2, 0)": [-53, 8, 72, 72, 88, 93, 102, 109, 115, 120, 127, 128, 130, 141, 152, 163, 164, 166, 168, 182, 183, 190, 194, 202, 209, 214, 230, 234, 242, 260, 261, 290, 302, 304, 328, 330, 335, 344, 356, 358, 374, 379, 385, 393, 394, 420, 422, 440, 456, 458, 461, 485, 490, 515, 532, 566, 635, 635, 700, 700, 717, 717, 833, 843, 873, 875], "q = (1, 0, 0) ≡ (0, 1, 0)": [28, 37, 39, 43, 51, 66, 73, 81, 85, 90, 91, 95, 102, 116, 129, 130, 136, 143, 144, 149, 155, 169, 171, 183, 184, 196, 214, 229, 240, 243, 248, 259, 276, 289, 294, 297, 306, 309, 313, 319, 330, 338, 356, 365, 367, 383, 393, 413, 424, 434, 458, 465, 497, 505, 529, 555, 588, 599, 621, 672, 714, 742, 846, 846, 857, 859], "q = (1/2, 1/2, 1/2)": [50, 50, 69, 69, 83, 83, 102, 102, 107, 107, 123, 123, 128, 128, 154, 154, 166, 166, 176, 176, 206, 206, 218, 218, 227, 227, 236, 236, 252, 252, 289, 289, 295, 295, 339, 339, 342, 342, 362, 362, 388, 388, 400, 400, 406, 406, 413, 413, 443, 443, 474, 474, 502, 502, 550, 550, 632, 632, 690, 690, 732, 732, 846, 846, 869, 869], "q = (1, 0, 1/2) ≡ (0, 1, 1/2)": [63, 63, 70, 70, 89, 89, 94, 94, 106, 106, 113, 113, 119, 119, 124, 124, 141, 141, 153, 153, 170, 170, 190, 190, 213, 213, 222, 222, 237, 237, 253, 253, 288, 288, 299, 299, 311, 311, 317, 317, 328, 328, 352, 352, 365, 365, 397, 397, 408, 408, 468, 468, 507, 507, 540, 540, 553, 553, 658, 658, 766, 766, 805, 805, 872, 872], "q = (0, 0, 1/2)": [65, 65, 70, 70, 88, 88, 95, 95, 104, 104, 114, 114, 119, 119, 120, 120, 141, 141, 153, 153, 170, 170, 193, 193, 213, 213, 223, 223, 238, 238, 251, 251, 287, 287, 296, 296, 312, 312, 319, 319, 327, 327, 351, 351, 365, 365, 399, 399, 407, 407, 470, 470, 507, 507, 540, 540, 550, 550, 658, 658, 768, 768, 804, 804, 872, 872]}, "dispersion_cm-1": {"(ζ, 0, 0)": {"ζ = 0": [0, 0, 0, 49, 56, 57, 69, 81, 84, 91, 95, 106, 115, 115, 129, 130, 132, 136, 138, 149, 157, 166, 170, 186, 191, 215, 230, 239, 244, 245, 259, 276, 277, 289, 293, 304, 308, 318, 318, 328, 334, 362, 363, 367, 368, 376, 396, 414, 427, 432, 446, 463, 499, 518, 529, 549, 583, 611, 673, 677, 714, 776, 801, 845, 856, 859], "ζ = 1/2*": [-53, 9, 71, 72, 88, 95, 103, 106, 116, 121, 126, 128, 130, 141, 152, 164, 164, 166, 169, 181, 183, 190, 193, 201, 210, 214, 230, 234, 241, 259, 262, 290, 299, 307, 327, 331, 335, 344, 356, 358, 375, 378, 386, 392, 395, 420, 422, 440, 457, 458, 461, 485, 491, 515, 532, 566, 635, 635, 700, 701, 717, 717, 833, 843, 873, 875], "ζ = 1": [28, 37, 39, 43, 51, 66, 73, 81, 85, 90, 91, 95, 102, 116, 129, 130, 136, 143, 144, 149, 155, 169, 171, 183, 184, 196, 214, 229, 240, 243, 248, 259, 276, 289, 294, 297, 306, 309, 313, 319, 330, 338, 356, 365, 367, 383, 393, 413, 424, 434, 458, 465, 497, 505, 529, 555, 588, 599, 621, 672, 714, 742, 846, 846, 857, 859]}, "(0, ζ, 0)": {"ζ = 0": [0, 0, 0, 56, 57, 60, 66, 84, 88, 91, 95, 101, 115, 123, 129, 132, 135, 136, 138, 149, 157, 166, 169, 180, 191, 192, 215, 230, 239, 244, 247, 259, 276, 289, 293, 293, 308, 311, 318, 318, 328, 334, 363, 367, 368, 376, 393, 414, 416, 446, 451, 467, 499, 503, 529, 555, 583, 611, 614, 673, 714, 742, 845, 848, 856, 860], "ζ = 1/2*": [17, 21, 30, 49, 52, 66, 67, 84, 88, 91, 93, 101, 105, 116, 131, 131, 136, 140, 142, 147, 156, 169, 170, 180, 188, 195, 215, 230, 239, 244, 247, 259, 276, 289, 293, 295, 308, 310, 315, 319, 329, 336, 361, 364, 367, 381, 393, 413, 420, 440, 455, 466, 498, 504, 529, 555, 585, 604, 619, 673, 714, 742, 845, 847, 857, 860], "ζ = 1": [28, 37, 39, 43, 51, 66, 73, 81, 85, 90, 91, 95, 102, 116, 129, 130, 136, 143, 144, 149, 155, 169, 171, 183, 184, 196, 214, 229, 240, 243, 248, 259, 276, 289, 294, 297, 306, 309, 313, 319, 330, 338, 356, 365, 367, 383, 393, 413, 424, 434, 458, 465, 497, 505, 529, 555, 588, 599, 621, 672, 714, 742, 846, 846, 857, 859]}, "(0, 0, ζ)": {"ζ = 0": [0, 0, 0, 49, 57, 62, 66, 81, 86, 91, 100, 101, 106, 115, 130, 132, 133, 136, 149, 154, 157, 169, 170, 186, 186, 192, 215, 236, 239, 244, 247, 259, 280, 289, 293, 304, 308, 318, 318, 318, 328, 362, 363, 368, 368, 373, 393, 396, 420, 427, 456, 463, 499, 503, 529, 549, 555, 605, 666, 677, 714, 777, 801, 856, 859, 868], "ζ = 1/4*": [38, 55, 63, 74, 74, 76, 83, 88, 93, 95, 101, 107, 111, 112, 127, 129, 133, 134, 142, 156, 166, 176, 185, 188, 196, 206, 209, 234, 234, 238, 251, 266, 288, 289, 298, 300, 303, 310, 313, 316, 324, 353, 364, 366, 367, 371, 383, 392, 416, 418, 462, 470, 504, 505, 531, 543, 551, 579, 661, 671, 737, 782, 796, 827, 865, 878], "ζ = 1/2": [65, 65, 70, 70, 88, 88, 95, 95, 104, 104, 114, 114, 119, 119, 120, 120, 141, 141, 153, 153, 170, 170, 193, 193, 213, 213, 223, 223, 238, 238, 251, 251, 287, 287, 296, 296, 312, 312, 319, 319, 327, 327, 351, 351, 365, 365, 399, 399, 407, 407, 470, 470, 507, 507, 540, 540, 550, 550, 658, 658, 768, 768, 804, 804, 872, 872]}}, "density_of_states": {"bin_width_cm-1": 50, "percent_of_modes": [1, 10, 13, 10, 10, 7, 9, 8, 6, 4, 4, 3, 2, 3, 2, 1, 3, 3], "percent_imaginary": 0.2}, "mean_frequency_cm-1": null, "zero_point_energy_meV_per_atom": null, "vibrational_entropy_J_per_K_mol_atoms": null, "isochoric_heat_capacity_J_per_K_mol_atoms": null}, "measured": ["The measured standard entropy is 21.68 J/(K·mol of atoms), at 298 K, from the low-temperature heat capacity (Leitner et al., Thermochimica Acta, 2008).", "A measured entropy includes any share of the spins and of the conduction electrons, and what expansion adds, which a value at a fixed volume leaves out.", "Measured: highest zone-centre phonon 864.9 cm⁻¹ (300 K, Raman scattering)."], "structure": {"cell": {"a": 3.961, "b": 26.878, "c": 5.736}, "sites": [["Sr", "4a", 0, 0.0515, 0], ["Sr", "4a", 0, 0.2078, 0.4339], ["Nb", "4a", 0, 0.3383, 0.4677], ["Nb", "4a", 0, 0.4418, 0.9989], ["O", "4a", 0, 0.0486, 0.5266], ["O", "4a", 0, 0.1508, 0.0029], ["O", "4a", 0, 0.2855, 0.6798], ["O", "4a", 0, 0.3001, 0.2057], ["O", "4a", 0, 0.3895, 0.7949], ["O", "4a", 0, 0.4073, 0.3028], ["O", "4a", 0, 0.4923, 0.7522]], "relaxed_in": "r²SCAN", "starting_structure": "a measured one from the Crystallography Open Database"}, "ground_state": {"method": "r²SCAN", "program": "our DFT code", "energy_above_hull_meV_per_atom": 0, "magnetic_order": "none"}, "notes_on_the_results": {"notes": ["There are imaginary modes at 1 of the 6 wavevectors that were calculated. The lowest calculated mode is 53i cm⁻¹ at q = (1/2, 1/2, 0). It has 77% of its kinetic energy on O and 22% on Sr. O moves furthest. So the crystal would distort at 0 K, unless zero-point motion prevents it. Heat can make such a structure stable, which harmonic phonons can't show.", "The sums over the modes don't count as values, since they need every mode to be real. With every imaginary mode, which is 0.2% of all, taken as a real one of the same size, the sums over the zone give a mean frequency of 332 cm⁻¹, a zero-point energy of 61.7 meV per atom, and at 298 K an entropy of 22.3 and a heat capacity of 19.6 J/(K·mol of atoms). The lowest gap in the spectrum runs from 702 to 714 cm⁻¹."]}, "run_times": {"this_property": ["Our DFT code, r²SCAN single point (22 atoms, 120 k-points): 51 s on 4 vCPUs (AMD EPYC).", "Our DFT code, r²SCAN single point, 176 runs: from 14 s (22 atoms, 120 k-points) to 53 s (44 atoms, 60 k-points) on 16 vCPUs, summing to 1.8 h.", "Our DFT code, r²SCAN DFPT permittivity and Born charges with their ground state (22 atoms, 40 k-points, further k-points of its own for the field's response): 29 s on 16 vCPUs (AMD EPYC).", "phonopy, phonon spectrum and thermal properties from given force constants (22 atoms): 6 s on 4 vCPUs (AMD EPYC).", "phonopy, phonon density of states from given force constants (22 atoms): 6 s on 4 vCPUs (Intel Xeon).", "phonopy, phonon dispersion from given force constants (22 atoms): 2 s on 4 vCPUs (Intel Xeon).", "Together these used 29 vCPU-hours."]}}